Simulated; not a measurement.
{"formula": "Cu9In11Se20", "space_group": "I-4", "property": "relaxed structure and formation energy", "method": {"name": "r²SCAN+rVV10", "program": "dft"}, "notes": ["A learned potential took the relaxation's first steps, and DFT finished it. No distortion of lower symmetry was looked for, except any that an order of spins or orbitals brings, so the crystal may be unstable against one.", "The hull is built from a list of measured and predicted phases of these elements, in the same method. Most of those were relaxed by a learned potential and then loosely by DFT, which in a few left the potential's cell as it was.", "In our tests the cohesive energies of 22 transition metals missed by 0.4 eV per atom on average, and a compound carries its elements' errors in proportion.", "A label such as Cu1 counts that element's sites, in the structure's order.", "The formation energy is relative to fcc Cu, fcc In and trigonal Se.", "Our list of phases has no other structure of this formula, so none was compared.", "The relaxed crystal is itself among the listed phases, one from the Materials Project.", "r²SCAN+rVV10 puts Cu's and Ag's filled d levels too high, so such a compound's gap is typically 0.6 to 1.1 eV too narrow, and can close."], "caution": "Some of these results are doubtful; see the notes after them.", "values": {"formation_energy_eV_per_atom": -0.503, "energy_above_hull_meV_per_atom": 46, "cohesive_energy_eV_per_atom": 3.51, "band_gap_eV": 0.16, "density_g_per_cm3": 5.67, "volume_Å3_per_atom": 25.01, "magnetic_order": "none", "dimensions_of_bonding": 3, "is_polar": false, "nearest_neighbours_Å": {"Cu–Se": 2.41, "In–Se": 2.6}, "neighbours": {"Cu1, Cu2 and Cu3": "4 Se at 2.41 to 2.43 Å [CuSe₄ tetrahedron, angles 101 to 114°]", "In1, In2, In4 and In5": "4 Se at 2.60 to 2.63 Å [InSe₄ tetrahedron, angles 98 to 115°]", "In3": "4 Se at 2.89 Å [InSe₄ tetrahedron, angles 104 to 112°]", "Se1, Se2, Se4 and Se5": "2 Cu at 2.41 to 2.43 Å and 2 In at 2.61 to 2.63 Å", "Se3": "1 Cu at 2.42 Å and 3 In (1 at 2.60, 1 at 2.61 and 1 at 2.89 Å)"}, "lowest_mixture_of_other_formulas": [{"formula": "CuInSe2", "space_group": "I-42d", "share_of_atoms": 0.9, "formation_energy_eV_per_atom": -0.537, "structure_is_from": "the Materials Project"}, {"formula": "InSe", "space_group": "R3m", "share_of_atoms": 0.1, "formation_energy_eV_per_atom": -0.654, "structure_is_from": "the Materials Project"}], "energy_above_that_mixture_meV_per_atom": 46}, "structure": {"cell": {"a": 13.037, "c": 11.774}, "sites": [["Cu", "2a", 0, 0, 0], ["Cu", "8g", 0.0998, 0.292, 0.4887], ["Cu", "8g", 0.103, 0.7993, 0.2509], ["In", "2b", 0, 0, 0.5], ["In", "2c", 0, 0.5, 0.25], ["In", "2d", 0, 0.5, 0.75], ["In", "8g", 0.0946, 0.8051, 0.7496], ["In", "8g", 0.1046, 0.2933, 0.0088], ["Se", "8g", 0.0337, 0.1408, 0.1299], ["Se", "8g", 0.0456, 0.6617, 0.373], ["Se", "8g", 0.0642, 0.6625, 0.9013], ["Se", "8g", 0.0647, 0.1562, 0.6215], ["Se", "8g", 0.2437, 0.7463, 0.1307]], "relaxed_in": "r²SCAN+rVV10", "before_relaxation": {"source": "a calculated one from the Materials Project", "space_group": "I-4", "cell": {"a": 13.252, "c": 11.975}, "sites": [["Cu", "2a", 0, 0, 0], ["Cu", "8g", 0.0977, 0.2944, 0.4956], ["Cu", "8g", 0.0997, 0.7998, 0.2503], ["In", "2b", 0, 0, 0.5], ["In", "2c", 0, 0.5, 0.25], ["In", "2d", 0, 0.5, 0.75], ["In", "8g", 0.1003, 0.8074, 0.7445], ["In", "8g", 0.1049, 0.2982, 0.0069], ["Se", "8g", 0.0346, 0.1434, 0.1252], ["Se", "8g", 0.0442, 0.664, 0.3736], ["Se", "8g", 0.0595, 0.6511, 0.8872], ["Se", "8g", 0.0648, 0.1548, 0.6242], ["Se", "8g", 0.2367, 0.7431, 0.1263]]}}, "notes_on_the_results": {"notes": ["Through their 4 Se, Cu1 and Cu3 each share corners with 4 Cu (Cu–Se–Cu 113 to 119°) and 8 In. Through its 4 Se, Cu2 shares corners with 3 Cu (Cu–Se–Cu 113 to 118°) and 9 In. Through their 4 Se, In1 and In2 each share corners with 8 Cu and 4 In (In–Se–In 102 to 104°). Through its 4 Se, In3 shares corners with 4 Cu and 8 In (In–Se–In 98 to 103°). Through their 4 Se, In4 and In5 each share corners with 7 Cu and 5 In (In–Se–In 98 to 109°).", "No moments survive from a start with parallel spins.", "Whether the band gap is direct is left open, since the calculated cell is nearly 5 copies of a smaller one, whose bands it folds together."], "on_the_method": {"known_error": "On compounds with a large volume per atom in our tests, it missed measured formation enthalpies by 0.06 eV per atom and volumes by 1.7% on average. Its competing phases and elements may have used any of our builds. Put on one zero, their energies agreed within 0.13 meV per atom in nine of ten, but about one magnetic run in fifty ended in another state."}}, "run_times": {"relaxation_and_ground_state": ["The learned potential PET-MAD, first guess at the structure, which DFT may not use (40 atoms): 9 s on 4 vCPUs (AMD EPYC).", "r²SCAN+rVV10 single point, 5 runs (40 atoms): from 50 s (3×3×3 k-mesh, light settings) to 3.1 min (16 k-points, spin-polarised) on 4 vCPUs, summing to 7.3 min.", "r²SCAN+rVV10 relaxation (40 atoms, 45 k-points, 8 steps): 55 s on 16 vCPUs (AMD EPYC 9R45).", "r²SCAN+rVV10 single point with band energies, 2 runs (40 atoms, 3×3×3 k-mesh): 76 s (bands at 42 k-points) and 78 s (bands at 35 k-points) on 16 vCPUs (Intel Xeon).", "r²SCAN+rVV10 single point with band energies (40 atoms, 3×3×3 k-mesh, bands at 30 k-points): 3.5 min on 4 vCPUs (Intel Xeon Platinum 8488C).", "Together these used 1.7 vCPU-hours."]}}